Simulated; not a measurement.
{"formula": "Na2CePuS4", "space_group": "P2/m", "property": "electric field gradients and quadrupole couplings", "method": {"name": "r²SCAN", "program": "dft", "known_error": "In our tests on 74 crystals, none a known magnet or with a U, 83 quadrupole couplings lay typically 10% from the measured ones, but small ones can be far off, and in four salts with nearly degenerate d orbitals Fe's Mössbauer splittings were mostly 1.6 to 3 times too large."}, "notes": ["The gradients are for atoms at rest. Vzz is the tensor's principal value of largest size. A coupling is the size of eQVzz/h, for the isotope's tabulated quadrupole moment Q (Stone, IAEA, INDC(NDS)-0833, 2021). A site's number counts its element's sites in the structure's order.", "Spin–orbit coupling is left out, which can move the gradients at and beside Ce and Pu. In our tests it moved some heavy elements' by next to nothing, and Bi's in Bi₂Se₃ by over half.", "The gradients are those of the magnetic state, whose order, uneven filling of the orbitals or slight distortion can give a site a gradient or an asymmetry that the structure's symmetry forbids. Where it makes a site's atoms differ, the largest is given. An NQR line leaves out the hyperfine field of that order, which would split it.", "The remaining notes are on the crystal's structure and ground state.", "r²SCAN leaves the 4f electron of trivalent Ce at the Fermi level, which can make an insulator a metal. A partly filled 4f shell has several states in r²SCAN, and a calculation can end in one that is up to 0.1 eV per atom above the lowest.", "A partly filled 5f shell has several states in r²SCAN, and a calculation can end in one that is up to 0.1 eV per atom above the lowest, with another gap and another ranking of the magnetic orders.", "r²SCAN puts the filled 5f levels of plutonium too high and the empty ones too low, so the real gap may be much wider than r²SCAN's.", "r²SCAN can choose the wrong magnetic order, or give one to a crystal that really has none."], "caution": "Some of these results are doubtful; see the notes after them.", "structure": {"cell": {"a": 7.01, "b": 4.123, "c": 7.172, "beta": 109.87}, "sites": [["Na", "1a", 0, 0, 0], ["Na", "1f", 0, 0.5, 0.5], ["Ce", "1e", 0.5, 0.5, 0], ["Pu", "1g", 0.5, 0, 0.5], ["S", "2m", 0.2659, 0, 0.7519], ["S", "2n", 0.2685, 0.5, 0.2599]], "relaxed_in": "r²SCAN", "starting_structure": "a calculated one from the Alexandria database"}, "values": {"sites": {"Na1": {"Vzz_1e21_V_per_m2": -0.059, "asymmetry": 0.39, "Vzz_axis": "at 30° to its shortest bond (to S)", "isotope": "23Na", "quadrupole_coupling_size_MHz": 0.149, "highest_NQR_line_MHz": 0.076}, "Na2": {"Vzz_1e21_V_per_m2": -0.051, "asymmetry": 0.51, "Vzz_axis": "at 51° to its shortest bond (to S)", "isotope": "23Na", "quadrupole_coupling_size_MHz": 0.128, "highest_NQR_line_MHz": 0.067}, "Ce": {"Vzz_1e21_V_per_m2": null}, "Pu": {"Vzz_1e21_V_per_m2": null}, "S1": {"Vzz_1e21_V_per_m2": 0.92, "asymmetry": 0.36, "isotope": "33S", "quadrupole_coupling_size_MHz": 1.54, "highest_NQR_line_MHz": 0.786}, "S2": {"Vzz_1e21_V_per_m2": 0.74, "asymmetry": 0.84, "isotope": "33S", "quadrupole_coupling_size_MHz": 1.24, "highest_NQR_line_MHz": 0.689}}}, "ground_state": {"method": "r²SCAN", "program": "dft", "energy_above_hull_meV_per_atom": 1, "magnetic_order": "antiferromagnetic"}, "notes_on_the_results": {"notes": ["In 10²¹ V/m², Vzz comes out as +4.65 (asymmetry 0.03) at Ce and +13.1 (asymmetry 0.57) at Pu. That isn't given as a value, since the f shell may be partly filled, and this calculation can't be relied on for which of its orbitals are filled.", "Where the asymmetry is near 1, Vzz's sign and axis say little.", "The remaining notes are on the crystal's structure and ground state.", "The ground state's moments on plutonium are the spins alone, without the orbital moments that spin–orbit coupling brings. The real moments on plutonium, and their order, may be quite different, or they may vanish."]}, "run_times": {"this_property": ["r²SCAN single point with electric field gradients (16 atoms, 120 k-points, spin-polarised): 2.9 min on 16 vCPUs (AMD EPYC)."]}}